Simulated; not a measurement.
{"formula": "PbS2", "space_group": "Pa-3", "property": "refractive index and optical absorption", "method": {"name": "r²SCAN+rVV10 by independent particles, moved to HSE06's gap, without excitons, local fields, phonons or spin–orbit coupling", "program": "dft", "known_error": "In our test on PbTe, whose gap spin–orbit coupling nearly closes, this method falsely made it a solar cell of 28% efficiency."}, "notes": ["The onsets share the error of HSE06's gap. In our tests on 56 compounds of Tl, Pb or Bi, HSE06 without spin–orbit coupling missed the measured gap by 0.5 eV on average, and was usually too wide.", "The remaining notes are on the crystal's structure and ground state.", "Without spin–orbit coupling, the gap in r²SCAN+rVV10 of a compound of Pb, Bi or Po can be far wider than the real one, as it is in PbTe and Bi₂Te₃.", "With spin–orbit coupling a gap in r²SCAN+rVV10 is usually too narrow, so it needn't be nearer the real one than the gap without."], "caution": "Some of these results are doubtful; see the notes after them.", "values": {"refractive_index_at_long_wavelengths": 2.87, "electronic_permittivity": 8.26, "refractive_index_at_589_nm": 3.58, "abbe_number": null, "onset_of_direct_absorption_at_1_per_μm_eV": 1.84, "onset_above_band_gap_eV": 0.42, "onset_of_direct_absorption_at_10_per_μm_eV": 2.05, "direct_absorption_at_589_nm_per_μm": 13, "efficiency_of_an_ideal_solar_cell_0.5_μm_thick_by_direct_absorption_percent": 18.6}, "structure": {"cell": {"a": 6.885}, "sites": [["Pb", "4a", 0, 0, 0], ["S", "8c", 0.4128, 0.4128, 0.4128]], "relaxed_in": "r²SCAN+rVV10", "starting_structure": "a calculated one from the Open Quantum Materials Database"}, "ground_state": {"method": "r²SCAN+rVV10", "program": "dft", "energy_above_hull_meV_per_atom": 73, "magnetic_order": "none"}, "notes_on_the_results": {"notes": ["Spin–orbit coupling takes much of HSE06's least direct gap, so this spectrum, which lacks it, may be far from the real one.", "Every transition is moved up by 0.53 eV, which makes the least direct gap 1.84 eV, as in HSE06. The band gap in HSE06 is 1.42 eV, and without phonons nothing is absorbed between the two.", "The transition across r²SCAN+rVV10's least direct gap, at Γ, is allowed: its Kane energy 2|p|²/m is 1.36 eV, as a mean over polarisations. Several states lie at each end, and the Kane energy is summed over those at one end.", "Up to 9 eV, the mean ε₂, smoothed, has peaks of 5.1 at 2.3 eV, 10 at 4.5 eV and 11 at 5.3 eV.", "Light of 589 nm lies above the direct gap, so the index there is the real part of a complex one, which we haven't tested and which can change fast with the wavelength. The index doesn't rise from 656 nm to 486, where it is 3.58 and 3.08, so it has no Abbe number.", "Sunlight (AM1.5G) offers 32.0 mA/cm² above the band gap of 1.42 eV, of which a film 500 nm thick on a mirror, with no reflection at its front, absorbs 18.3 by direct transitions. With only the radiative loss of a perfect absorber with that gap, a film's efficiency would be 18.6%. With so indirect a gap a real film also absorbs with a phonon's help, as silicon does, and could be far more efficient.", "Spin–orbit coupling, which is left out, narrows the least direct gap by 0.84 eV, and may move the onsets by as much. A solar cell's efficiency could be far from this one.", "The remaining notes are on the crystal's structure and ground state.", "Another structure of this formula, one from the Materials Project in space group I4/mcm, lies 46 meV per atom below the crystal."]}, "run_times": {"this_property": ["HSE06 single point with band energies (12 atoms, 54 k-points, bands at 4 k-points): 26 s on 16 vCPUs (AMD EPYC).", "r²SCAN+rVV10 single point with independent-particle optics, 2 runs (12 atoms, 5×5×5 k-mesh): 13 s (1 k-point for the optics, 19 empty bands) and 81 s (59 empty bands) on 4 vCPUs (AMD EPYC).", "Together these used 13 vCPU-minutes."]}}